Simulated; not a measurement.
{"material": "amorphous Al₆₁Zr₃₂Nb₇ oxide", "nominal_atomic_percent": {"Al": 22.34, "Nb": 2.56, "O": 63.37, "Zr": 11.72}, "how_its_cells_were_made": "The learned potential PET-MAD-S 1.6 cooled 6 melts of about 100 atoms (starting temperature 3500 to 4000 K) at 76 to 88 K/ps, with its pressure corrected to DFT's, to 45% of their starting temperature, and then to 300 K in a few ps. VASP, in r²SCAN+rVV10 without spin, then relaxed each glass's atoms and volume at 0 K. Springs kept the hot anions from pairing. So fast a quench leaves more disorder than a real glass has, and the composition may really crystallise or unmix.", "cell": "Number 2 of 6. One cell's values scatter about the glass's.", "atoms_in_the_cell": {"Al": 23, "Nb": 3, "O": 64, "Zr": 11}, "structure": {"method": "A learned potential's quench, last relaxed in r²SCAN+rVV10 by our DFT code.", "cubic_cell_side_angstrom": 10.722, "positions_angstrom": {"Al": [[7.98, 9.18, 3.85], [8.16, 4.14, 3.9], [3.78, 8.66, 1.18], [2.9, 5.9, 10.66], [1.04, 7.47, 1.98], [3.2, 9.06, 7.11], [7.48, 5.42, 6.8], [9.76, 10.36, 6.2], [6.04, 6.85, 0.04], [9.3, 7.85, 10.63], [10.45, 7.45, 5.02], [4.32, 0.24, 9.56], [7.9, 6.86, 2.75], [10.04, 5.35, 9.03], [5.23, 2.65, 3.61], [1.51, 6.33, 7.43], [5.65, 0.12, 3.21], [0.12, 8.42, 8.16], [10.05, 4.87, 6.38], [3.65, 1.95, 1.55], [7.83, 1.44, 5.23], [10.26, 5.17, 1.68], [3.39, 3.1, 9.71]], "Nb": [[1.01, 2.35, 7.42], [6.83, 0.81, 7.92], [2.0, 5.46, 4.16]], "O": [[8.44, 4.86, 5.46], [4.44, 3.37, 4.94], [10.54, 6.91, 6.76], [8.87, 7.67, 4.22], [0.2, 5.56, 4.86], [0.41, 0.61, 7.1], [3.44, 10.22, 8.29], [8.63, 10.55, 4.75], [9.44, 9.4, 7.71], [7.86, 0.87, 9.53], [1.97, 2.18, 9.23], [5.08, 1.48, 8.26], [1.21, 5.66, 2.3], [2.4, 4.19, 0.02], [6.47, 0.27, 1.7], [6.38, 1.38, 4.19], [10.12, 7.07, 1.29], [1.95, 1.64, 1.25], [0.67, 9.72, 9.42], [2.68, 5.85, 6.15], [7.87, 8.6, 2.15], [10.2, 4.7, 10.65], [4.37, 3.46, 2.17], [2.7, 2.42, 6.76], [2.67, 6.22, 8.91], [1.77, 8.13, 7.51], [8.87, 2.54, 4.2], [1.21, 7.59, 3.84], [4.67, 7.89, 6.75], [6.18, 9.4, 4.11], [0.93, 0.79, 3.99], [5.46, 6.85, 9.04], [8.9, 5.31, 2.81], [7.57, 7.69, 10.04], [6.93, 6.06, 1.37], [6.54, 3.93, 3.34], [6.26, 6.76, 3.72], [0.61, 4.81, 7.87], [3.75, 6.23, 3.62], [6.59, 10.0, 6.93], [1.06, 9.32, 2.01], [8.66, 0.97, 6.92], [5.92, 10.04, 9.44], [0.01, 3.19, 5.96], [4.22, 1.1, 2.98], [3.71, 8.93, 2.94], [9.14, 9.59, 10.62], [4.27, 1.83, 10.59], [5.81, 4.89, 6.81], [10.27, 7.12, 9.32], [8.79, 4.94, 7.9], [10.5, 1.02, 0.21], [3.39, 10.13, 0.27], [1.96, 3.68, 4.01], [3.2, 9.39, 5.37], [4.57, 5.81, 0.53], [10.31, 2.46, 8.9], [2.47, 7.43, 0.81], [4.14, 4.04, 8.47], [10.62, 3.38, 2.05], [6.7, 2.24, 6.53], [7.42, 7.15, 6.86], [5.44, 8.36, 0.76], [0.14, 9.23, 5.33]], "Zr": [[1.71, 9.68, 4.05], [7.14, 9.76, 0.43], [4.74, 7.99, 4.46], [9.78, 0.41, 9.07], [5.29, 5.3, 2.43], [1.35, 10.49, 0.43], [0.23, 2.56, 3.88], [4.3, 5.97, 7.67], [4.77, 2.97, 6.77], [6.59, 8.31, 8.07], [0.59, 2.88, 0.06]]}}, "density": {"method": "The volume that VASP's r²SCAN+rVV10 gave after the learned potential's quench.", "known_error": "It was 4% from the measured density (root mean square) in 45 oxide glasses and dense films.", "g_per_cm3": 3.94}, "thermal_conductivity": {"method": "Calculated by the harmonic theory of Allen and Feldman, in r²SCAN+rVV10 without spin, by our plane-wave PAW DFT code. That relaxed the cell's atoms again at its volume, to 0.003 eV/Å, and found its force constants by perturbation theory, at 500 eV and Γ. They were interpolated to 4×4×4 wavevectors, with the long-ranged forces of the Born charges. A mode's diffusivity sums its couplings to the others by the heat flux, and we gave that sum's delta function a Gaussian's standard deviation of 1.4 meV, which is four spacings of the lower half of the modes. The modes have Bose–Einstein statistics, and the structure is frozen at every temperature. Anharmonicity, the long free paths of sound waves, any electrons' heat and a film's interfaces are left out.", "known_error": "It usually reads low, and it failed its check on films. For about 55 bulk oxide glasses at room temperature, it gave a median 0.8 of the measured value, and 0.65 to 1.1 for eight in ten. About a quarter of those were measured as diffusivities, which we multiplied by our own heat capacities. For 19 oxide and nitride films the median was 0.8 too, but that range was 0.5 to 1.6, and it predicted the changes between one laboratory's films no better than assuming none. In–Zn and In–Ga–Zn oxides read 0.45 to 0.75, and no oxide of Hf or Zr could be checked. Other temperatures are nearly unchecked, and the cold values can be much lower still, as Si₃N₄'s was at 100 K.", "at_300_k_w_per_m_k": 1.01, "along_x_y_and_z_at_300_k_w_per_m_k": [0.961, 1.03, 1.06], "by_temperature_w_per_m_k": {"100 K": 0.421, "150 K": 0.632, "200 K": 0.797, "250 K": 0.922, "300 K": 1.01, "400 K": 1.14, "500 K": 1.21, "600 K": 1.25}}, "dielectric_response": {"method": "Perturbation theory in r²SCAN+rVV10 by our DFT code, on a shifted 2×2×2 mesh, with the ions' part from the harmonic modes at Γ. One soft mode can dominate that part in a cell.", "known_error": "These weren't themselves checked against measurements. In 356 oxide cells both constants were a median 2% above those of a method in VASP, whose static constant erred by about 25% against measured oxides. That one was 1.6 to 1.8 times too high for five of nine films with much La or Zr, and only 0.4 to 0.6 of the four highest measured constants, those of Nb₂O₅, SrTa₂O₆, LaLuO₃ and a bismuth borate.", "electronic_dielectric_constant": 3.45, "static_dielectric_constant": 11.8, "mean_born_charges_e": {"Al": 2.91, "Nb": 5.12, "O": -2.09, "Zr": 4.68}}, "run_times": ["r²SCAN+rVV10 relaxation, perturbation theory with a field and Allen–Feldman sums in our DFT code (101 atoms): 395 s on 16 vCPUs (AMD EPYC)."]}